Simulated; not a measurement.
{"formula": "Pd", "space_group": "Fm-3m", "property": "the elastic constants, and the bulk, shear and Young's moduli", "method": {"name": "small strains, starting from the crystal as relaxed in RPBE", "program": "our DFT code", "run_in": "RPBE", "as_run": ["Our DFT code strained the relaxed crystal, in RPBE."], "in_general": "The cell is strained slightly along each independent direction, its atoms are relaxed, and the elastic constants are read from the stresses, in the ground state's own method and magnetic order. The moduli are Hill's means for a dense polycrystal at 0 K. They say how a perfect crystal gives at first, and nothing of when it yields or breaks. Our DFT code, VASP or ABINIT gives the forces and stresses, and our own scripts fit the constants to them. Outside our DFT code they also relax the atoms, and they correct VASP's stress for its cutoff."}, "notes": ["Our DFT code strained the relaxed crystal, in RPBE."], "values": {"bulk_modulus_in_GPa": 146, "shear_modulus_in_GPa": 42, "Young's_modulus_in_GPa": 116}, "structure": {"cell": {"a": 3.982}, "sites": [["Pd", "4a", 0, 0, 0]], "relaxed_in": "RPBE", "starting_structure": "a measured one from the Crystallography Open Database"}, "notes_on_the_results": {"notes": ["Elastic constants in GPa (atoms relaxed under strains of about 2%): C₁₁ = 175, C₁₂ = 132, C₄₄ = 66.6.", "A polycrystal, by Hill's mean: bulk modulus 146 GPa, shear modulus 42.3 GPa, Young's modulus 116 GPa, Poisson's ratio 0.37."]}, "run_times": {"this_calculation": ["Our DFT code, RPBE relaxation in a fixed cell for the elastic constants, 2 runs (1 atom, 29×29×29 k-mesh, spin-polarised, 1 step): 13 to 24 s each on 16 vCPUs.", "Our DFT code, RPBE relaxation in a fixed cell for the elastic constants (1 atom, 29×29×29 k-mesh, spin-polarised, 1 step): 9 s on 4 vCPUs (AMD EPYC).", "Together these used 10 vCPU-minutes."]}}